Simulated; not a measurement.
{"material": "amorphous SiO₂/largely crystalline HfO₂ with an oxide layer of 75% La and 25% P", "family": "dipole layers between amorphous silica and largely crystalline hafnia", "design": {"dopant": "La", "codopant": "P", "share": 25}, "added_cations_1e14_per_cm2": {"La": 5.44, "P": 1.81}, "method": "Learned potentials made this structure. NEP89 quenched the two films, and PET-MAD relaxed them, and then, with every mass set to 25 u, melted the middle of the stack at 5000 K, held it at 3200 K for 4.5 ps, cooled it to 1400 K in 9 ps and then to 100 K, and relaxed it. r²SCAN at 500 eV (PAW, Γ point, dipole correction) then relaxed it for up to 12 steps, towards 0.12 eV/Å. Atoms tagged 0 stayed where the potentials put them, and those tagged 2 moved as one body. The undoped stacks' and crystalline oxides' values were calculated beforehand in the DFT code, with the same PAW files. A threshold shift is the vacuum step of a blank, which is the same stack with a layer of HfO₂, less this stack's. In trials with P alone, no chain of bonds joined the silica to the hafnia in 3 of 16 cells. The shift of such a cell is that of two separate faces with the oxide between them, and not of a bonded gate stack.", "check_against_measurements": "This method missed its check: for six elements, differences between mean shifts were 0.32 V off, where 0.25 was allowed and predicting no change gives 0.44. That supports a large change's direction, and not its size. The other quantities are unchecked. No measured shift was compared for P.", "limits": "There is no silicon channel, gate metal or fixed charge, and the layer was put at the interface by hand. The potentials have no explicit long-range electrostatics. PET-MAD's energies favour large dipoles more than r²SCAN's do, so it probably exaggerates differences between layers. The slab's free faces can set its gap. The melt's height is fixed by an assumed volume for each oxide, which the added thickness mostly repeats.", "note": "This is one small glass. Its step scatters from glass to glass by 0.6 to 1.2 V, depending on the layer, so only the mean of many is a prediction. A state's shares are as the DFT code divides it among the atoms, and another division would give other shares.", "zero_of_the_shifts": "The blank only adds HfO₂ to HfO₂, which should shift nothing, yet its vacuum step lies 0.26 ± 0.05 V from that of the stack with no layer, for an unknown cause. So the zero of these shifts is unsure by about that much, and those from the blank were mostly more negative than the measured ones.", "threshold_shift_of_all_cells_V": {"mean": -0.515, "standard_error": 0.074, "cells": 128, "mean_from_the_stack_with_no_layer": -0.25}, "r2SCAN": {"vacuum_step_hafnia_less_silica_eV": -1.069, "slab_gap_eV": 4.41, "highest_filled_state_shares": {"O": 0.95, "Si": 0.0, "Hf": 0.05, "La": 0.0, "P": 0.0}, "lowest_empty_state_shares": {"O": 0.39, "Si": 0.0, "Hf": 0.6, "La": 0.01, "P": 0.0}, "threshold_shift_V": 0.153, "largest_force_left_eV_per_angstrom": 0.494, "dopants": {"La": {"effective_coordination_number": 5.51, "oxygen_bond_angstrom": 2.447, "share_of_its_oxygens_on_Si": 0.56, "share_of_its_oxygens_on_Hf": 0.3}, "P": {"effective_coordination_number": 3.96, "oxygen_bond_angstrom": 1.544, "share_of_its_oxygens_on_Si": 0.0, "share_of_its_oxygens_on_Hf": 0.5}}, "Si_O_Si_bridges": 44, "oxygens_on_one_Si": 9, "O_O_bonds": 0}, "structure_from_the_learned_potentials": {"cell_angstrom": [10.5, 10.5, 30.0], "elements": "O O O O O O O O O O Si O O Si O Si O Si Si Si O O Si O Si Si O O O O O O O O O Si Si Si Si O O O O Si Si Si Si O O O O O O Si O Si Si Si O Si Si O O O Si O O O O O O O O O Hf O O Hf O O O O Hf Hf O Hf Hf O O O O O O O Hf Hf Hf O O O Hf O O O O Hf O O O O O Hf Hf O O O O Hf O O O Hf Hf O O Hf Hf O O O Hf O Hf O O Hf Hf O Hf O Hf O O O O La O La O O O La O O O O O O O O P La La La P O", "tags": "1111110101100110011011001100011111101000000011001010110101000101010000002122121222221111211211111221122111122212122222112121221122222111112122111111111111111111111111", "positions_angstrom": [[0.954, 2.907, 11.479], [7.904, 6.727, 16.54], [9.306, 9.976, 10.893], [1.147, 0.522, 10.195], [9.516, 4.587, 10.89], [6.338, 4.17, 13.256], [4.453, 9.65, 6.83], [8.432, 4.689, 14.735], [8.537, 1.467, 6.382], [8.657, 7.008, 10.546], [6.01, 4.698, 11.764], [7.376, 3.233, 5.069], [0.946, 4.693, 7.071], [3.966, 2.598, 12.282], [5.776, 0.112, 10.664], [6.876, 3.673, 8.992], [5.668, 2.308, 6.594], [5.828, 0.15, 12.276], [1.71, 2.046, 10.346], [7.638, 4.477, 6.11], [6.921, 4.438, 10.43], [7.014, 2.087, 9.402], [7.037, 1.801, 5.854], [3.736, 7.984, 8.89], [9.991, 5.158, 14.625], [10.308, 10.269, 9.634], [4.227, 7.091, 6.483], [0.634, 2.072, 6.662], [2.06, 8.692, 6.964], [9.895, 9.314, 13.402], [4.496, 4.03, 11.638], [4.227, 6.343, 10.76], [7.732, 8.35, 12.464], [0.241, 4.502, 13.294], [10.039, 6.772, 14.326], [10.15, 5.696, 7.094], [0.358, 8.181, 14.129], [1.544, 3.213, 7.4], [5.978, 0.838, 9.241], [6.539, 0.26, 5.477], [0.088, 8.867, 8.796], [5.784, 6.479, 8.459], [7.687, 3.846, 7.608], [4.573, 2.698, 7.72], [7.283, 7.389, 11.248], [4.937, 7.205, 9.641], [0.469, 8.68, 7.214], [9.09, 5.178, 5.969], [6.164, 8.064, 10.316], [5.279, 3.87, 8.634], [7.484, 0.255, 12.716], [10.352, 9.984, 6.438], [3.192, 1.912, 11.014], [8.7, 9.65, 12.366], [9.738, 0.863, 8.569], [10.116, 3.622, 12.011], [5.798, 6.813, 6.852], [9.877, 5.994, 10.162], [4.536, 1.378, 8.676], [9.944, 0.983, 6.968], [3.575, 8.362, 7.3], [9.015, 2.591, 12.445], [6.461, 5.6, 6.023], [8.042, 2.029, 16.405], [6.073, 9.755, 6.694], [5.302, 1.677, 12.674], [9.519, 5.755, 8.588], [6.605, 8.215, 6.542], [3.15, 3.108, 7.059], [6.627, 10.364, 8.109], [1.504, 2.949, 8.988], [10.481, 7.232, 6.697], [4.707, 1.349, 23.114], [4.279, 6.722, 14.074], [1.205, 8.07, 24.503], [1.202, 9.324, 22.92], [9.949, 7.901, 18.044], [6.454, 5.486, 23.403], [9.897, 1.425, 14.874], [1.207, 6.599, 23.116], [6.453, 4.111, 24.873], [8.201, 9.326, 22.92], [9.954, 5.487, 23.403], [4.706, 2.818, 24.505], [4.709, 0.156, 18.993], [1.52, 3.971, 20.818], [9.818, 1.273, 19.357], [10.032, 5.108, 21.258], [8.204, 6.602, 23.113], [0.5, 2.431, 20.384], [8.489, 10.304, 18.987], [1.208, 4.073, 22.923], [8.726, 10.083, 16.211], [6.433, 0.038, 21.277], [5.075, 8.818, 18.451], [1.167, 9.466, 20.837], [4.777, 4.267, 20.768], [2.956, 1.671, 24.931], [2.954, 4.112, 24.882], [9.863, 0.124, 21.208], [8.212, 4.237, 20.74], [9.95, 1.672, 24.93], [2.956, 6.922, 24.931], [8.546, 2.895, 19.295], [6.523, 5.24, 21.245], [1.441, 9.59, 17.274], [0.972, 10.406, 19.075], [6.454, 9.362, 24.879], [8.205, 1.354, 23.105], [4.705, 6.601, 23.112], [2.879, 0.014, 21.276], [9.952, 0.236, 23.404], [2.942, 6.54, 18.933], [6.453, 6.92, 24.93], [9.954, 6.922, 24.929], [4.71, 9.325, 22.918], [4.702, 4.074, 22.922], [2.954, 0.236, 23.403], [2.378, 0.384, 16.202], [1.252, 5.242, 19.198], [1.204, 1.349, 23.12], [4.666, 1.08, 20.691], [4.706, 8.07, 24.503], [1.602, 7.741, 19.925], [2.955, 9.363, 24.872], [8.204, 2.82, 24.499], [8.073, 8.49, 17.429], [8.521, 5.588, 19.247], [8.204, 4.078, 22.917], [6.459, 1.669, 24.928], [8.204, 8.071, 24.504], [9.953, 4.114, 24.875], [6.457, 0.234, 23.403], [3.294, 2.79, 20.728], [5.93, 2.675, 20.562], [10.226, 6.686, 19.626], [8.049, 9.388, 20.697], [9.686, 8.101, 20.888], [1.204, 2.822, 24.508], [4.524, 7.336, 19.641], [2.955, 5.484, 23.408], [9.949, 9.363, 24.876], [3.05, 5.402, 21.192], [6.516, 6.237, 12.104], [5.972, 8.655, 16.689], [3.633, 8.664, 14.756], [4.382, 4.658, 18.761], [2.541, 5.98, 12.158], [10.294, 1.277, 17.292], [1.743, 7.921, 13.323], [3.541, 3.435, 16.686], [8.362, 4.458, 17.232], [5.023, 9.599, 13.14], [0.843, 6.398, 10.648], [5.751, 4.692, 16.586], [3.047, 2.869, 13.557], [0.164, 4.528, 15.952], [3.027, 8.427, 17.683], [7.007, 8.346, 19.204], [3.537, 5.958, 16.974], [4.324, 4.634, 17.174], [7.522, 2.422, 13.994], [6.454, 6.288, 14.682], [1.763, 2.516, 15.447], [9.214, 1.044, 16.184], [0.856, 8.696, 15.577]]}, "structure_after_r2SCAN": {"cell_angstrom": [10.5, 10.5, 30.0], "elements": "O O O O O O O O O O Si O O Si O Si O Si Si Si O O Si O Si Si O O O O O O O O O Si Si Si Si O O O O Si Si Si Si O O O O O O Si O Si Si Si O Si Si O O O Si O O O O O O O O O Hf O O Hf O O O O Hf Hf O Hf Hf O O O O O O O Hf Hf Hf O O O Hf O O O O Hf O O O O O Hf Hf O O O O Hf O O O Hf Hf O O Hf Hf O O O Hf O Hf O O Hf Hf O Hf O Hf O O O O La O La O O O La O O O O O O O O P La La La P O", "tags": "1111110101100110011011001100011111101000000011001010110101000101010000002122121222221111211211111221122111122212122222112121221122222111112122111111111111111111111111", "positions_angstrom": [[0.673, 2.788, 11.418], [7.813, 7.432, 16.114], [9.224, 10.157, 10.851], [1.154, 0.467, 10.154], [9.55, 4.86, 10.905], [5.817, 4.684, 13.064], [4.453, 9.65, 6.83], [8.227, 5.143, 14.4], [8.537, 1.467, 6.382], [8.878, 7.341, 10.424], [5.732, 5.078, 11.441], [7.376, 3.233, 5.069], [0.946, 4.693, 7.071], [3.847, 2.796, 12.145], [5.741, 0.18, 10.697], [6.876, 3.673, 8.992], [5.668, 2.308, 6.594], [5.761, 0.322, 12.307], [1.6, 2.022, 10.342], [7.638, 4.477, 6.11], [6.876, 4.548, 10.348], [7.018, 2.088, 9.399], [7.037, 1.801, 5.854], [3.736, 7.984, 8.89], [9.817, 5.496, 14.351], [10.288, 10.272, 9.624], [4.227, 7.091, 6.483], [0.634, 2.072, 6.662], [2.06, 8.692, 6.964], [9.83, 9.665, 13.383], [4.401, 4.017, 11.234], [4.609, 6.3, 10.787], [7.718, 8.59, 12.36], [0.13, 4.516, 13.255], [10.002, 7.044, 13.876], [10.15, 5.696, 7.094], [0.326, 8.46, 13.918], [1.544, 3.213, 7.4], [5.978, 0.838, 9.241], [6.539, 0.26, 5.477], [0.088, 8.867, 8.796], [5.784, 6.479, 8.459], [7.687, 3.846, 7.608], [4.573, 2.698, 7.72], [7.462, 7.616, 11.088], [5.049, 7.311, 9.598], [0.469, 8.68, 7.214], [9.09, 5.178, 5.969], [6.273, 8.221, 10.157], [5.279, 3.87, 8.634], [7.398, 0.502, 12.749], [10.352, 9.984, 6.438], [3.031, 1.877, 11.078], [8.622, 9.944, 12.341], [9.738, 0.863, 8.569], [9.958, 3.706, 11.918], [5.798, 6.813, 6.852], [9.977, 6.174, 10.097], [4.536, 1.378, 8.676], [9.944, 0.983, 6.968], [3.575, 8.362, 7.3], [8.654, 2.852, 12.159], [6.461, 5.6, 6.023], [7.691, 2.591, 16.115], [6.073, 9.755, 6.694], [5.126, 1.828, 12.67], [9.519, 5.755, 8.588], [6.605, 8.215, 6.542], [3.15, 3.108, 7.059], [6.627, 10.364, 8.109], [1.504, 2.949, 8.988], [10.481, 7.232, 6.697], [4.634, 2.262, 22.8], [4.069, 6.972, 13.774], [1.132, 8.983, 24.189], [1.129, 10.237, 22.606], [9.864, 8.752, 17.718], [6.381, 6.398, 23.089], [9.661, 2.166, 14.644], [1.134, 7.511, 22.801], [6.38, 5.024, 24.559], [8.128, 10.239, 22.606], [9.881, 6.4, 23.089], [4.634, 3.731, 24.191], [4.624, 1.026, 18.672], [1.458, 4.846, 20.52], [9.705, 2.184, 19.085], [9.953, 6.101, 20.961], [8.131, 7.514, 22.799], [0.187, 3.456, 20.221], [8.249, 11.399, 18.836], [1.135, 4.986, 22.609], [8.856, 10.81, 16.151], [6.322, 0.915, 20.979], [5.033, 9.681, 18.193], [1.053, 10.366, 20.507], [4.696, 5.154, 20.461], [2.883, 2.584, 24.617], [2.881, 5.025, 24.567], [9.818, 1.016, 20.932], [8.171, 5.167, 20.424], [9.877, 2.585, 24.616], [2.884, 7.835, 24.617], [8.352, 3.796, 19.013], [6.451, 6.117, 20.92], [1.148, 10.016, 17.086], [0.755, 11.253, 18.706], [6.381, 10.275, 24.564], [8.132, 2.267, 22.79], [4.632, 7.514, 22.798], [2.77, 0.919, 20.942], [9.879, 1.149, 23.09], [2.905, 7.392, 18.624], [6.38, 7.832, 24.616], [9.882, 7.835, 24.615], [4.638, 10.238, 22.604], [4.629, 4.986, 22.608], [2.881, 1.149, 23.089], [1.775, 0.912, 15.908], [1.196, 6.132, 18.904], [1.131, 2.262, 22.806], [4.58, 1.943, 20.369], [4.633, 8.983, 24.189], [1.515, 8.695, 19.444], [2.882, 10.276, 24.558], [8.132, 3.733, 24.185], [7.915, 9.14, 17.038], [8.474, 6.46, 18.884], [8.132, 4.991, 22.603], [6.386, 2.582, 24.614], [8.131, 8.983, 24.19], [9.88, 5.026, 24.56], [6.384, 1.146, 23.088], [3.161, 3.686, 20.431], [5.786, 3.546, 20.225], [10.159, 7.538, 19.329], [7.965, 10.291, 20.399], [9.657, 9.024, 20.532], [1.132, 3.735, 24.193], [4.481, 8.182, 19.358], [2.882, 6.397, 23.094], [9.877, 10.276, 24.561], [2.971, 6.319, 20.881], [6.816, 6.383, 11.868], [5.923, 9.47, 16.448], [3.423, 8.874, 14.695], [4.253, 5.513, 18.447], [2.548, 6.096, 12.179], [10.0, 2.448, 17.052], [1.687, 8.218, 13.072], [3.347, 4.242, 16.426], [8.162, 5.1, 16.954], [5.039, 9.72, 13.182], [0.982, 6.488, 10.527], [5.613, 5.412, 16.28], [2.935, 3.374, 13.341], [-0.106, 5.099, 15.801], [3.006, 9.204, 17.353], [6.994, 9.195, 18.892], [3.464, 6.781, 16.623], [4.19, 5.413, 16.854], [7.196, 2.969, 13.737], [6.392, 6.832, 14.165], [1.549, 3.092, 15.244], [9.033, 1.834, 15.985], [0.883, 8.847, 15.39]]}, "run_times": ["melt and quench of 2 cells with the learned potential PET-MAD, 64 runs (166 atoms): 2,518 to 6,995 s each on 4 vCPUs (AMD EPYC, Intel Xeon).", "r²SCAN relaxation, 128 runs (166 atoms): 120 to 967 s each on 16 vCPUs (AMD EPYC, Intel Xeon).", "HSE06 single point, 4 runs (166 atoms): 465 to 1,938 s each on 16 vCPUs (AMD EPYC, Intel Xeon)."]}